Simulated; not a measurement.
{"title": "Selective deposition: the packing of a layer of hexyne [3-hexyne] on amorphous Ta₂O₅ with 4.7 OH per nm²", "series": [{"series": "Selective deposition: a layer of hexyne [3-hexyne] on each surface", "what_changes": "the surface"}, {"series": "Selective deposition: a layer of each inhibitor on amorphous Ta₂O₅ with 4.7 OH per nm²", "what_changes": "the inhibitor"}], "layer": "a layer of C₆H₁₁ from hexyne, held by C–O bonds, in place of some of the face's H", "equation": "hexyne + H* → C₆H₁₁*", "notation": "A star marks what is bound to the surface.", "method": {"slab": "The slab was cut from a glass that the learned potential PET-MAD-S 1.6 quenched from the melt, and that r²SCAN+rVV10 relaxed to zero stress. Its lower part is held, and carries three split water molecules. That potential placed the water, and annealed the slab, and r²SCAN+rVV10 then chose among several forms. For this record DFT relaxed all but the 49 held atoms of the slab's 102 (Ta₂₄H₁₂O₆₆), in a periodic cell of 11.13 by 11.42 Å at 92° (1.27 nm²) that is 32.5 Å high.", "dft": "Plane-wave PAW DFT, with a cutoff of 540 eV (around which the plane waves fade out), the Γ point alone, Gaussian smearing of 0.01 eV and a dipole correction. Each gas is one molecule in a box, at the same cutoff. Structures were converged on r²SCAN+rVV10's own forces, nearly always to 0.04 eV/Å, and to 0.1 unless a doubt says otherwise, by our optimiser, in which a learned potential only chooses the next point. Each energy is then a single point with a search for lower electronic states, magnetic ones included. The values in HSE06-D3(BJ), optB88-vdW, rev-vdW-DF2 and ωB97M-V are such single points on r²SCAN+rVV10's structures, and not those methods' own minima or saddles.", "form": "Its form is the product of a first reaction on the clean face: addition of the face's O–H across its C≡C bond.", "search": "Molecules were added one at a time, from 405 starts in all, which the potential PET-MAD (PET-MAD-S 1.6, learned from r²SCAN without spin), with D3(BJ) added, relaxed and ranked. In that search each took the lowest site that was left, and the earlier ones kept theirs, though DFT may have preferred other sites at each coverage. The best were also annealed from 450 K with a second learned potential. At each listed coverage DFT took a few steps from the best few of each search, and relaxed the lowest. A lower packing may exist.", "lower_forms": "In r²SCAN+rVV10, the search for a precursor's reactions on this layer found the layer with a hole 0.13 eV lower. DFT relaxed each such form, in which molecules or protons have moved. The energies below are the lowest forms', but the structures, their other properties and the run times are the first search's."}, "known_errors": ["This method's transition states missed our check against measurements: r²SCAN+rVV10 put 18 of 19, mostly of small molecules on silicon and metals, lower against the gas than experiments do, and was off by 0.38 eV on average (76% of their mean size, or 3.7 decades in a rate at 250 °C), and rev-vdW-DF2 by 0.30 eV (59%). A second check judged r²SCAN+rVV10's mean errors by pass marks that we fixed beforehand. Its measurements are mostly of small molecules, and its desorptions mostly of weakly bound ones, near 200 K. The 55 free-energy barriers to desorption from metals were 22% off, mostly too high, which passes, but is no better than guessing one value for all (rev-vdW-DF2 was 30% off, mostly too low, and misses). Without Au and Ag r²SCAN+rVV10's error is 32%, which would miss. The 31 on bare oxides and graphite were 18% off, which passes (rev-vdW-DF2 was 29% off, and misses). The 20 prefactors of desorption were 1.5 decades off, mostly too high, which only just passes, but is no better than guessing one value for all. The 16 free-energy barriers to a first reaction on metals were 26% off, mostly too low, which misses (rev-vdW-DF2 was 26% off, mostly too low, and misses). The 14 free-energy barriers to a layer's decomposition on metals were 51% off, mostly too high, which misses, and is no better than guessing one value for all (rev-vdW-DF2 was 50% off, and misses). The worst was four times too high, in a perfect layer that left its fragments no free site, and 3 more layers gave no value. The 10 chances that a precursor reacts at a collision were 4.2 decades off, too high in 8, which misses, and is no better than guessing one value for all (rev-vdW-DF2 was 4.0 decades off, too high in 8, and misses). About half of those references are our estimates from the dose that saturates a face, whereas the calculation is for its best site. The 12 chances that H₂ or CH₄ reacts at a collision with a metal were 1.6 decades off, too high in 12, which passes (rev-vdW-DF2 was 1.0 decades off, too high in 10, and passes). The 43 full layers' densities were 27% off, which misses. On metals the outcome was right for 42 of 43 molecules that react on heating, and 18 of 27 that leave whole, which misses. Another 5 of its slowest cases hadn't ended. No rate was checked for a precursor of Mo, Ru or Hf, on a native oxide, or for any precursor on a layer.", "Of 30 random early layers that were searched again, twice as hard and from another seed, 28 (nine on conductors) were compared in r²SCAN+rVV10, as the other two had since been given another form. The full layer's count changed in 10 (36%), by one molecule in seven and by two in three, so its density is rough. At the same coverage the mean energy of adding moved by 0.05 eV on average (4% of its mean size), either way. The first molecule's moved by over 0.1 eV in five, and by 0.69 eV (32%) at most.", "This is one patch of 1.3 nm² of one glass, whose sites differ from each other and from other patches'.", "Every molecule takes one form, that of the first on the clean face, and counts only if it lies about as close to the face as that. Later reactions, such as further bonds to the face or cross-links, are left out, as are the barriers to adding each molecule. The cell holds a whole number of molecules, so the density comes in steps of 0.79 per nm². A real layer has disorder and gaps that so small a cell can't show.", "Energies are electronic ones, extrapolated to no smearing, with no zero-point, thermal or entropy terms and no spin–orbit coupling. They hold for this slab and coverage, and the slab's size wasn't varied for this case.", "These are calculated steps on ideal slabs, and no forecast of whether or where a film grows, even where the methods agree. A rule that we built on such steps called 22 of 50 published cases of selective deposition rightly (44%), where always saying “no selectivity” gets 25.", "The Ta₂O₅ slab isn't in its lowest form. The values here count from the slab as it was prepared, unless they say otherwise."], "coverages": {"about": "An energy of adding is the equation's, for each molecule that was added since the row before, and is negative where that is favourable. Heights are those of each molecule's top atom above the clean face's four highest heavy atoms. The hidden share and the widest opening (a circle's diameter) are of the molecules' van der Waals spheres, seen from straight above. The spacing is the mean distance to the nearest molecule's foot. Charges are Bader's, for each molecule's largest fragment. All but the energies are r²SCAN+rVV10's.", "in_order": [{"molecules": 0, "per_nm2": 0.0, "protons_on_the_face": {"O–H": 6}, "dipole_e_Å": 0.37, "levels_from_the_vacuum_eV": {"highest_filled": -6.64, "lowest_empty": -2.87}}, {"molecules": 1, "per_nm2": 0.8, "energy_of_adding_eV": {"r²SCAN+rVV10": -2.0, "rev-vdW-DF2": -1.87, "optB88-vdW": -2.09, "HSE06-D3(BJ)": -2.18, "ωB97M-V": -1.94}, "bonds_to_the_face": {"C–O": {"for_each_molecule": 1.0, "mean_Å": 1.36}}, "heights_Å": [1.6], "spacing_Å": 11.1, "hidden_share": 0.29, "widest_opening_Å": 7.2, "charge_e": 0.65, "protons_on_the_face": {"O–H": 5}, "dipole_e_Å": 0.26, "levels_from_the_vacuum_eV": {"highest_filled": -5.19, "lowest_empty": -3.04}}, {"molecules": 2, "per_nm2": 1.6, "bonds_to_the_face": {"C–O": {"for_each_molecule": 1.0, "mean_Å": 1.35}}, "heights_Å": [1.6, 3.3], "spacing_Å": 5.0, "hidden_share": 0.57, "widest_opening_Å": 4.2, "charge_e": 0.66, "protons_on_the_face": {"O–H": 4}, "dipole_e_Å": 0.42, "levels_from_the_vacuum_eV": {"highest_filled": -4.95, "lowest_empty": -2.8}}, {"molecules": 3, "per_nm2": 2.4, "bonds_to_the_face": {"C–O": {"for_each_molecule": 1.0, "mean_Å": 1.36}}, "heights_Å": [1.6, 3.6, 4.0], "spacing_Å": 4.3, "hidden_share": 0.79, "widest_opening_Å": 2.9, "charge_e": 0.66, "protons_on_the_face": {"O–H": 3}, "dipole_e_Å": 0.51, "levels_from_the_vacuum_eV": {"highest_filled": -4.82, "lowest_empty": -2.69}}, {"molecules": 4, "per_nm2": 3.1, "is": "the full layer", "bonds_to_the_face": {"C–O": {"for_each_molecule": 1.0, "mean_Å": 1.36}}, "heights_Å": [1.8, 4.0, 4.8, 4.9], "spacing_Å": 4.7, "hidden_share": 0.94, "widest_opening_Å": 1.1, "charge_e": 0.66, "protons_on_the_face": {"O–H": 2}, "dipole_e_Å": 0.6, "levels_from_the_vacuum_eV": {"highest_filled": -4.74, "lowest_empty": -2.55}}, {"molecules": 5, "per_nm2": 3.9, "is": "one more than the full layer", "bonds_to_the_face": {"C–O": {"for_each_molecule": 1.0, "mean_Å": 1.36}}, "heights_Å": [1.5, 4.2, 4.4, 5.2, 6.1], "spacing_Å": 3.9, "hidden_share": 0.97, "widest_opening_Å": 0.9, "charge_e": 0.65, "protons_on_the_face": {"O–H": 1}, "dipole_e_Å": 0.7, "levels_from_the_vacuum_eV": {"highest_filled": -4.63, "lowest_empty": -2.44}}]}, "full_layer": {"criterion": "By our own criterion the layer is full once further molecules would each gain over 0.6 eV less than the first, on average. That includes 0.1 eV, as its first molecule lies deeper than in the separate calculation on the clean face. The rest is the least limit that we use.", "molecules": 4, "per_nm2": 3.1, "count_by_each_method_among_the_listed_coverages": {"r²SCAN+rVV10": 4, "rev-vdW-DF2": 4, "optB88-vdW": 4, "HSE06-D3(BJ)": 4, "ωB97M-V": 5}}, "values": [{"quantity": "the energy of adding the first molecule", "eV": {"r²SCAN+rVV10": -2.0, "rev-vdW-DF2": -1.87, "optB88-vdW": -2.09, "HSE06-D3(BJ)": -2.18, "ωB97M-V": -1.94}, "agreement": "The slab's 5 methods with dispersion agree on the sign, and span 0.31 eV, or 16% of r²SCAN+rVV10's value."}, {"quantity": "the mean energy of adding a molecule, up to the full layer", "eV": {"r²SCAN+rVV10": -1.88, "rev-vdW-DF2": -1.78, "optB88-vdW": -1.97, "HSE06-D3(BJ)": -1.99, "ωB97M-V": -1.8}, "agreement": "The slab's 5 methods with dispersion agree on the sign, and span 0.21 eV, or 11% of r²SCAN+rVV10's value."}], "structure": {"about": "The full layer as r²SCAN+rVV10 relaxed it, in Å, without the hydrogens on carbon. The vacuum lies along +z.", "cell_in_the_plane": [[11.13, 0.0], [-0.44, 11.41]], "molecules": ["C -0.24 1.37 17.79; C 1.21 1.82 17.57; C 1.27 3.02 16.67; C 2.32 3.85 16.54; C 3.62 3.71 17.26; C 3.86 4.87 18.23", "C 3.35 9.97 21.23; C 2.66 10.34 19.92; C 3.28 9.64 18.75; C 2.67 8.78 17.92; C 1.24 8.34 17.95; C 0.36 9.14 16.99", "C 9.94 -2.16 20.13; C 8.60 -1.56 20.54; C 7.74 -1.20 19.37; C 7.29 0.01 19.02; C 7.50 1.31 19.73; C 6.18 1.90 20.23", "C 11.57 4.54 21.12; C 10.95 5.62 20.22; C 10.34 5.00 19.00; C 9.04 4.97 18.68; C 7.88 5.63 19.35; C 7.11 6.56 18.40"], "atoms_of_the_face_that_they_are_bonded_to": "O 8.67 4.25 17.57; O 6.50 0.14 17.93; O 2.27 4.92 15.72; O 3.37 8.25 16.88"}, "notes_on_the_results": {"doubts": ["By r²SCAN+rVV10 this form wouldn't be taken up in 100 s at 100 Pa and then stay for a second, between 100 and 300 °C, so the layer may not form."]}, "run_times": ["search for a layer's packing with the learned potential PET-MAD and D3(BJ), 6 runs (119 to 204 atoms): 274 to 1,522 s each on 32 vCPUs (AMD EPYC, Intel Xeon).", "r²SCAN+rVV10 relaxation, with the learned potential PET-MAD choosing the steps, 3 runs (102 to 150 atoms): 29 to 135 s each on 16 vCPUs (AMD EPYC, Intel Xeon).", "r²SCAN+rVV10 single point, with a search for lower electronic states, 8 runs (102 to 182 atoms): 119 to 439 s each on 16 vCPUs (AMD EPYC).", "anneals by molecular dynamics, and relaxations with a learned potential, and not DFT, 5 runs (118 to 182 atoms): 81 to 169 s each on one shared H100.", "r²SCAN+rVV10 start of a relaxation, with the learned potential PET-MAD choosing the steps, 25 runs (118 to 182 atoms): 82 to 244 s each on 16 vCPUs (AMD EPYC, Intel Xeon).", "r²SCAN+rVV10 relaxation of a molecule in the DFT code, with the learned potential PET-MAD choosing the steps (16 atoms): 64 s on 8 vCPUs (AMD EPYC).", "r²SCAN+rVV10 single point of a molecule in the DFT code, with a search for lower electronic states (16 atoms): 82 s on 8 vCPUs (AMD EPYC).", "search for a layer's weakest molecule with the learned potential PET-MAD and D3(BJ) (170 atoms): 158 s on 16 vCPUs (AMD EPYC).", "rev-vdW-DF2 single point, with a search for lower electronic states, 7 runs (102 to 182 atoms): 61 to 118 s each on 16 vCPUs (AMD EPYC).", "optB88-vdW single point, with a search for lower electronic states, 7 runs (102 to 182 atoms): 78 to 157 s each on 16 vCPUs (AMD EPYC, Intel Xeon).", "HSE06-D3(BJ) single point, with a search for lower electronic states, 7 runs (102 to 182 atoms): 16 to 28 s each on one H200.", "ωB97M-V single point, with a search for lower electronic states (102 atoms): 50 s on one H100.", "ωB97M-V single point, with a search for lower electronic states, 6 runs (118 to 182 atoms): 46 to 57 s each on one H200.", "rev-vdW-DF2 single point of a molecule in the DFT code, with a search for lower electronic states (16 atoms): 60 s on 8 vCPUs (AMD EPYC).", "optB88-vdW single point of a molecule in the DFT code, with a search for lower electronic states (16 atoms): 50 s on 8 vCPUs (AMD EPYC).", "HSE06-D3(BJ) single point of a molecule in the DFT code, with a search for lower electronic states (16 atoms): 47 s on 8 vCPUs (AMD EPYC).", "ωB97M-V single point of a molecule in the DFT code, with a search for lower electronic states (16 atoms): 217 s on 8 vCPUs (AMD EPYC)."]}